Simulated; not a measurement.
{"material": "amorphous Al₅₆Hf₃₉Ti₅ oxide", "nominal_atomic_percent": {"Al": 20.59, "Hf": 14.34, "O": 63.24, "Ti": 1.84}, "how_its_cells_were_made": "The learned potential PET-MAD-S 1.6 cooled 6 melts of about 99 atoms (starting temperature 3700 to 4300 K) at 82 to 94 K/ps, with its pressure corrected to DFT's, to 45% of their starting temperature, and then to 300 K in a few ps. VASP, in r²SCAN+rVV10 without spin, then relaxed each glass's atoms and volume at 0 K. Springs kept the hot anions from pairing. So fast a quench leaves more disorder than a real glass has, and the composition may really crystallise or unmix.", "cell": "Number 5 of 6. One cell's values scatter about the glass's.", "atoms_in_the_cell": {"Al": 20, "Hf": 14, "O": 62, "Ti": 2}, "structure": {"method": "A learned potential's quench, last relaxed in r²SCAN+rVV10 by our DFT code.", "cubic_cell_side_angstrom": 10.482, "positions_angstrom": {"Al": [[0.48, 2.88, 9.0], [0.97, 0.42, 6.81], [5.35, 3.1, 9.45], [5.05, 8.59, 4.51], [9.35, 10.16, 8.93], [9.25, 5.49, 9.89], [2.59, 6.51, 0.94], [2.73, 3.33, 0.99], [4.74, 3.31, 6.5], [7.82, 6.49, 7.9], [10.1, 8.05, 0.92], [5.39, 6.33, 6.83], [9.02, 7.83, 5.22], [6.93, 4.4, 5.22], [8.87, 0.27, 5.65], [9.7, 2.66, 4.76], [3.23, 10.25, 5.49], [0.1, 7.7, 7.6], [8.6, 2.67, 0.34], [6.24, 9.69, 10.01]], "Hf": [[3.12, 8.74, 8.69], [6.12, 1.01, 4.64], [6.98, 8.01, 2.42], [4.27, 5.47, 3.56], [6.38, 9.15, 7.21], [2.36, 8.7, 2.7], [8.74, 5.38, 2.77], [9.47, 0.22, 2.81], [1.0, 0.6, 0.37], [6.21, 3.65, 1.78], [2.22, 2.13, 3.81], [4.48, 0.86, 1.77], [5.85, 6.31, 10.36], [2.87, 5.59, 8.71]], "O": [[5.96, 0.47, 0.59], [8.3, 1.29, 4.2], [5.03, 9.51, 8.71], [1.52, 2.54, 10.37], [3.0, 6.75, 2.6], [5.02, 5.0, 5.6], [5.34, 7.23, 3.4], [1.57, 7.36, 8.5], [3.83, 6.89, 7.52], [6.38, 4.65, 3.53], [1.68, 0.58, 5.15], [9.45, 9.45, 4.65], [8.85, 8.86, 1.98], [2.46, 1.53, 1.81], [8.32, 3.66, 1.82], [2.57, 5.71, 4.9], [0.2, 5.71, 3.28], [9.27, 1.22, 1.12], [5.74, 7.77, 5.87], [2.48, 9.82, 7.1], [0.82, 10.04, 2.25], [2.37, 10.1, 9.92], [9.95, 1.49, 6.19], [6.24, 7.24, 8.31], [6.9, 2.97, 10.36], [5.91, 1.97, 2.8], [4.97, 10.15, 5.85], [0.04, 7.06, 5.88], [9.61, 3.76, 9.83], [7.55, 5.58, 9.52], [6.29, 9.61, 3.6], [3.81, 9.46, 1.79], [3.26, 8.75, 4.52], [7.64, 9.8, 8.91], [5.19, 2.39, 7.93], [8.2, 7.01, 3.91], [8.2, 7.98, 6.78], [4.89, 5.19, 1.47], [8.69, 4.14, 4.64], [9.63, 6.32, 0.89], [3.7, 7.13, 10.15], [10.27, 9.58, 7.45], [4.4, 2.71, 0.53], [0.8, 3.65, 5.22], [0.18, 1.94, 3.43], [6.22, 2.78, 5.55], [10.18, 9.32, 10.2], [7.3, 0.18, 6.28], [1.08, 4.39, 8.09], [3.04, 3.79, 2.81], [3.42, 4.2, 7.4], [1.52, 1.89, 7.71], [4.87, 4.85, 9.29], [7.19, 6.16, 1.59], [2.32, 4.95, 0.23], [3.31, 2.69, 5.54], [9.53, 6.58, 8.49], [6.27, 8.25, 0.52], [7.13, 5.41, 6.69], [10.07, 1.26, 9.21], [3.96, 0.84, 3.9], [1.33, 7.74, 1.15]], "Ti": [[1.96, 3.35, 6.74], [0.86, 5.58, 4.9]]}}, "density": {"method": "The volume that VASP's r²SCAN+rVV10 gave after the learned potential's quench.", "known_error": "It was 4% from the measured density (root mean square) in 45 oxide glasses and dense films.", "g_per_cm3": 5.95}, "thermal_conductivity": {"method": "Calculated by the harmonic theory of Allen and Feldman, in r²SCAN+rVV10 without spin, by our plane-wave PAW DFT code. That relaxed the cell's atoms again at its volume, to 0.003 eV/Å, and found its force constants by perturbation theory, at 500 eV and Γ. They were interpolated to 4×4×4 wavevectors, with the long-ranged forces of the Born charges. A mode's diffusivity sums its couplings to the others by the heat flux, and we gave that sum's delta function a Gaussian's standard deviation of 1.4 meV, which is four spacings of the lower half of the modes. The modes have Bose–Einstein statistics, and the structure is frozen at every temperature. Anharmonicity, the long free paths of sound waves, any electrons' heat and a film's interfaces are left out.", "known_error": "It usually reads low, and it failed its check on films. For about 55 bulk oxide glasses at room temperature, it gave a median 0.8 of the measured value, and 0.65 to 1.1 for eight in ten. About a quarter of those were measured as diffusivities, which we multiplied by our own heat capacities. For 19 oxide and nitride films the median was 0.8 too, but that range was 0.5 to 1.6, and it predicted the changes between one laboratory's films no better than assuming none. In–Zn and In–Ga–Zn oxides read 0.45 to 0.75, and no oxide of Hf or Zr could be checked. Other temperatures are nearly unchecked, and the cold values can be much lower still, as Si₃N₄'s was at 100 K.", "at_300_k_w_per_m_k": 0.889, "along_x_y_and_z_at_300_k_w_per_m_k": [0.89, 0.932, 0.846], "by_temperature_w_per_m_k": {"100 K": 0.367, "150 K": 0.555, "200 K": 0.701, "250 K": 0.809, "300 K": 0.889, "400 K": 0.992, "500 K": 1.05, "600 K": 1.09}}, "dielectric_response": {"method": "Perturbation theory in r²SCAN+rVV10 by our DFT code, on a shifted 2×2×2 mesh, with the ions' part from the harmonic modes at Γ. One soft mode can dominate that part in a cell.", "known_error": "These weren't themselves checked against measurements. In 356 oxide cells both constants were a median 2% above those of a method in VASP, whose static constant erred by about 25% against measured oxides. That one was 1.6 to 1.8 times too high for five of nine films with much La or Zr, and only 0.4 to 0.6 of the four highest measured constants, those of Nb₂O₅, SrTa₂O₆, LaLuO₃ and a bismuth borate.", "electronic_dielectric_constant": 3.52, "static_dielectric_constant": 11.8, "mean_born_charges_e": {"Al": 2.89, "Hf": 4.72, "O": -2.13, "Ti": 3.9}}, "run_times": ["r²SCAN+rVV10 relaxation, perturbation theory with a field and Allen–Feldman sums in our DFT code (98 atoms): 521 s on 16 vCPUs (AMD EPYC)."]}